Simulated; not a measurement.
{"formula": "ZrCuSn2", "space_group": "P4/nmm", "property": "optical response and colour of a metal", "method": {"name": "r²SCAN", "program": "dft", "known_error": "In our tests on 21 metals, its reflectance near 633 nm missed the measured one by 4 percentage points in the median, but by 19 to 28 in copper, TiN and AuAl₂, and in an earlier test by 38 in VN."}, "notes": ["The spectrum is that of independent particles, without local fields or spin–orbit coupling. The free electrons' damping isn't calculated, but taken as 0.1 eV. The transitions between bands are smeared by 0.1 eV, and their lifetimes, which would smooth peaks and dips, are left out.", "A reflectance is a flat surface's at normal incidence, and the colour is that of its mirror reflection in daylight. They and ε are means over polarisations. The film is free-standing and has that mean ε, and the sunlight is AM1.5G. The sphere is far smaller than the wavelength, and a value for a range is a mean over photon energy.", "r²SCAN puts the filled d bands of Cu too high, so any transitions from them begin too low, in a true metal by some tenths of an eV.", "The lowest plasmon is taken as the first energy at which ε₁ rises through zero with an ε₂ under 2, or under 5 if that zero is sharp. The strongest peak of energy loss can lie far higher. Over 8 eV ε₁ often grazes zero, so the plasmon can be many eV wide, and another zero could have counted. Its energy hasn't been tested against measurement."], "structure": {"origin_choice": 2, "cell": {"a": 4.162, "c": 9.271}, "sites": [["Zr", "2c", 0.25, 0.25, 0.2489], ["Cu", "2a", 0.75, 0.25, 0], ["Sn", "2b", 0.75, 0.25, 0.5], ["Sn", "2c", 0.25, 0.25, 0.8289]], "relaxed_in": "r²SCAN", "starting_structure": "a calculated one from the Materials Cloud three-dimensional crystals database, as copied in the data set Massive Atomic Diversity"}, "values": {"unscreened_plasma_energy_of_free_electrons_eV": 4.41, "least_unscreened_plasma_energy_over_polarisations_eV": 3.58, "polarisation_of_plasmon_and_onset": "across c", "lowest_plasmon_eV": 15.31, "interband_onset_eV": null, "reflectance_percent": {"450 nm": 55, "550 nm": 54, "633 nm": 54, "650 nm": 54}, "permittivity_at_633_nm": {"ε1": 6.3, "ε2": 25}, "interband_ε2": {"0.5 eV": 40, "0.75 eV": 29, "1 eV": 23, "1.25 eV": 18, "1.5 eV": 24, "2 eV": 25, "3 eV": 21, "5 eV": 11}, "colour_CIELAB": {"L*": 78, "a*": 1, "b*": 0, "C*": 1}, "sunlight_absorbed_by_an_opaque_piece_percent": 44, "daylight_through_a_10_nm_film_percent": 19, "width_of_hyperbolic_range_eV": 0.0, "absorption_of_a_small_sphere_in_water_um2_per_um3": {"400 to 700 nm": 11, "700 to 1350 nm": 5.0}, "mean_interband_ε2_from_800_to_2500_nm": 25}, "ground_state": {"method": "r²SCAN", "program": "dft", "energy_above_hull_meV_per_atom": 0, "magnetic_order": "none"}, "notes_on_the_results": {"notes": ["The free electrons' plasma energy is 4.41 eV (4.8 across c and 3.6 along c). The plasmon is given for light polarised across c, where the crystal conducts best. That polarisation's ε₁ first rises through zero at 1.02 eV, but with an ε₂ of 26 that is too damped to count as a plasmon. The lowest zero that is sharp, or has little loss, is the plasmon at 15.31 eV.", "Up to 8 eV, the mean ε₂ of the transitions between bands has a local peak of 26 at 1.7 eV. For light polarised across c, the ε₂ of the transitions between bands is already over 1 at 0.3 eV, the lowest energy that is looked at, so no onset is given. A clear window, in which it stays under 1 just above the plasmon, is looked for only where the plasmon lies under 5 eV.", "At 633 nm, depending on the polarisation, it reflects 52% across c and 58% along c, a contrast of 6 points.", "The absorption of a small sphere of it in water has no strong, clear peak between 0.5 and 5 eV, but rises to 50 μm² per μm³ by 5 eV. The sphere's plasmon needs ε₁ near −3.5 and a small ε₂.", "From 2.48 eV to 2.90 eV, ε₁ is negative for one polarisation and positive for another, and that is the widest of several such stretches. But to count as hyperbolic it has to be larger in size than ε₂ in both, and no such range is 0.05 eV wide. Within that stretch it comes nearest at 2.76 eV, where ε is 4.3 + 24i across c and −2.4 + 19i along c."]}, "run_times": {"this_property": ["r²SCAN single point with independent-particle optics (8 atoms, 384 k-points, 57 empty bands): 15 min on 4 vCPUs (AMD EPYC)."]}}